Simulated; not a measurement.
{"reaction": "[Sc(SiH3)3]2 → 2 Sc(SiH3)3", "what": "Splitting the dimer of tris(silyl)scandium, in the gas", "ligands": {"SiH3": "silyl"}, "about": "Each species is calculated as one uncharged molecule in vacuum, in its lowest form found, whatever its form in a real solid, liquid or vapour. Molecules are chosen to fill series, and some have never been made.", "series": ["Splitting the dimer of M(SiH3)3, in the gas", "Splitting the dimer of ScZ3, in the gas"], "method": {"program": "The DFT code, in Gaussian basis sets, with all electrons and scalar relativity (X2C).", "structures": "Shapes, conformers and spins were searched with the learned potential OrbMol-v2. The lowest few of each spin were then relaxed in PBE0-D3(BJ), which also gave the harmonic vibrations. That used x2c-TZVPPall on C and H, and the energies' basis on other atoms.", "energies": "Single points on those structures, each with a search for lower electronic states, in x2c-TZVPPall (quadruple zeta from K on) with added diffuse functions, and with no counterpoise correction. Open shells are unrestricted, and so is a singlet where that lowers it. Each species has the spin that is lowest in ωB97M-V, which is the main method. ωB97M(2) is a double hybrid.", "CCSD(T)": "On restricted Hartree–Fock orbitals, in x2c-TZVPPall, plus MP2's change on going to x2c-QZVPPall with added diffuse functions. Hf to Hg instead have cc-pwCVTZ-PP and cc-pwCVQZ-PP, with core potentials. The valence is correlated, with any shells just under it, and the rest is frozen. It isn't extrapolated to a complete basis.", "thermal_terms": "An ideal gas at 1 bar, of rigid rotors with PBE0-D3(BJ)'s unscaled harmonic vibrations. The entropy of modes under about 100 cm⁻¹ is damped by Grimme's formula. Only one conformer counts, so entropies and free energies of floppy molecules are rough. All the methods share these terms, and the spin–orbit shift.", "charges_and_bond_orders": "Intrinsic charges and spin populations come from the DFT code's own form of intrinsic atomic orbitals, and bond orders are Wiberg–Mayer indices in similar orbitals.", "spin_orbit_coupling": "Only degenerate radicals' first-order lowering is counted, from their PBE0 orbitals, or for a free atom from the DFT code's built-in PBE atom."}, "check_against_measurements": "This reaction counts as unchecked, as the check had too few cases like it. On 20 measured enthalpies of splitting dimers (halides of Li, Na, K, Al, Ga, In, Sn and Fe, and Al2Me6), ωB97M-V is off by a mean of 5 kJ/mol (3.1%), and passes the marks that were set beforehand.", "check_of_the_search": "Of 139 random reactions that were searched again, with 2.5 times the effort and other random starts, 0 of 263 species and 2 of 32 saddles came out over 4 kJ/mol lower. The largest fall in a barrier was 41 kJ/mol (13%). The reaction enthalpies moved by a mean of 0.1 kJ/mol (0.04%). That leaves out 1 whose repeat hadn't ended.", "doubts": ["Some of these results are doubtful; see the notes after them."], "products_less_reactants": {"enthalpy_at_298_K_kJ_per_mol": {"ωB97M-V": 346.0, "PBE0-D3(BJ)": 375.7, "r²SCAN-D4": 370.1, "ωB97M(2)": 372.0, "CCSD(T)": 371.4}, "agreement": "The 5 values agree on its sign. They span 30 kJ/mol, or 9% of ωB97M-V's.", "its_parts_kJ_per_mol": {"ωB97M-V electronic energy": 357.0, "spin–orbit shift": 0.0, "PBE0-D3(BJ) zero-point energy": -19.9, "heating to 298 K": 8.9}, "PBE0-D3(BJ)_entropy_at_298_K_J_per_mol_K": 262, "ωB97M-V_Gibbs_energy_at_1_bar_kJ_per_mol": {"298 K": 268, "500 K": 219, "700 K": 172}, "D3(BJ)_dispersion's_part_of_PBE0's_value_kJ_per_mol": 45.9}, "ceilings_on_the_rate": {"method": "A rough ceiling, as no path was searched: the equilibrium constant, times the rate at which the two products would rejoin if every collision of hard spheres 5 Å across did so, and at most kT/h. A barrier to rejoining, a change of spin or the need to line up makes the real rate lower, perhaps by powers of ten. It's the forward rate alone, in the high-pressure limit, so a small molecule at a reactor's pressure can be far slower, and a surface far faster. The rates aren't checked against measurements, and an error of 10 kJ/mol changes one 8-fold at 300 °C. The methods share their entropies, whose error can be tenfold too, and isn't in the spread.", "200 °C": {"log10_of_the_rate_per_s": {"ωB97M-V": -15.5, "PBE0-D3(BJ)": -18.8, "r²SCAN-D4": -18.2, "ωB97M(2)": -18.4, "CCSD(T)": -18.3}, "spread_across_methods_in_powers_of_ten": 3.3, "in_ωB97M-V": {"set_by": "the products' parting", "ΔH_kJ_per_mol": 346, "log10_of_the_prefactor_of_exp(−ΔH/RT)_per_s": 22.7}}, "300 °C": {"log10_of_the_rate_per_s": {"ωB97M-V": -9.0, "PBE0-D3(BJ)": -11.7, "r²SCAN-D4": -11.2, "ωB97M(2)": -11.4, "CCSD(T)": -11.3}, "spread_across_methods_in_powers_of_ten": 2.7, "in_ωB97M-V": {"set_by": "the products' parting", "ΔH_kJ_per_mol": 345, "log10_of_the_prefactor_of_exp(−ΔH/RT)_per_s": 22.4}}, "400 °C": {"log10_of_the_rate_per_s": {"ωB97M-V": -4.5, "PBE0-D3(BJ)": -6.8, "r²SCAN-D4": -6.4, "ωB97M(2)": -6.5, "CCSD(T)": -6.5}, "spread_across_methods_in_powers_of_ten": 2.3, "in_ωB97M-V": {"set_by": "the products' parting", "ΔH_kJ_per_mol": 344, "log10_of_the_prefactor_of_exp(−ΔH/RT)_per_s": 22.2}}}, "species": [{"species": "[Sc(SiH3)3]2", "name": "tris(silyl)scandium dimer", "formula": "H18Sc2Si6", "spin": "singlet", "starts_relaxed": {"by the learned potential": 56, "by DFT, until clearly higher": 2}, "in_PBE0-D3(BJ)": {"bonds_to_the_centre": [{"ligand": "SiH3", "count": 2, "distances_Å": {"Sc–Si": 2.723}, "bond_order": 0.78, "relaxed_force_constant_N_per_m": 94, "ligand's_intrinsic_charge_e": -0.39}, {"ligand": "SiH3", "count": 4, "binds": "bridging", "distances_Å": {"Sc–Si": [2.793, 2.824]}, "sum_of_those_bonds'_orders": 0.88, "ligand's_intrinsic_charge_e": -0.28}], "angles_degrees": {"Si–Sc–Si": [74, 75, 117, 119, 120, 122, 123]}, "distance_between_the_centres_Å": 2.905, "bond_order_between_the_centres": 0.26, "centre's_charge_e": {"intrinsic": 0.95, "Bader": 1.65}, "dipole_moment_D": 0.09, "highest_filled_level_eV": -6.54, "orbital_gap_eV": 3.08, "zero_point_energy_kJ_per_mol": 381.5, "entropy_at_298_K_J_per_mol_K": 629, "strongest_harmonic_infrared_bands_[cm⁻¹,km/mol]": [[830, 901], [913, 527], [1077, 342], [2138, 318], [2203, 354]], "atoms_Å": "Sc 0.000 0.000 0.000; Si 0.029 0.082 2.722; H -0.562 1.339 3.284; H 1.427 0.035 3.264; H -0.692 -1.033 3.414; Si 2.092 -1.272 -1.408; H 3.453 -0.687 -1.246; H 1.899 -1.154 -2.939; H 2.206 -2.749 -1.248; Si -2.012 1.233 -1.558; H -1.733 1.062 -3.072; H -2.123 2.715 -1.456; H -3.386 0.665 -1.458; Sc 0.073 -0.053 -2.904; Si 0.070 -0.101 -5.626; H -1.193 -0.683 -6.187; H 0.168 1.267 -6.231; H 1.175 -0.888 -6.260; Si 1.283 2.031 -1.425; H 1.099 1.820 0.099; H 0.706 3.394 -1.595; H 2.765 2.148 -1.517; Si -1.223 -2.075 -1.416; H -1.119 -1.812 0.106; H -2.699 -2.185 -1.585; H -0.649 -3.447 -1.507"}}, {"species": "Sc(SiH3)3", "name": "tris(silyl)scandium", "formula": "H9ScSi3", "spin": "singlet", "starts_relaxed": {"by the learned potential": 16, "by DFT, until clearly higher": 1}, "in_PBE0-D3(BJ)": {"bonds_to_the_centre": [{"ligand": "SiH3", "count": 3, "distances_Å": {"Sc–Si": 2.722}, "bond_order": 0.83, "relaxed_force_constant_N_per_m": 94, "ligand's_intrinsic_charge_e": -0.41}], "angles_degrees": {"Si–Sc–Si": [119, 120, 121]}, "centre's_charge_e": {"intrinsic": 1.23, "Bader": 1.69}, "dipole_moment_D": 0.08, "highest_filled_level_eV": -6.88, "orbital_gap_eV": 3.8, "zero_point_energy_kJ_per_mol": 180.8, "entropy_at_298_K_J_per_mol_K": 446, "strongest_harmonic_infrared_bands_[cm⁻¹,km/mol]": [[820, 899], [930, 194], [2146, 226], [2157, 280], [2164, 267]], "atoms_Å": "Sc 0.000 0.000 0.000; Si -1.560 -1.551 -1.603; H -0.845 -2.719 -2.207; H -2.139 -0.783 -2.751; H -2.738 -2.123 -0.876; Si -1.042 2.268 1.086; H -0.856 3.453 0.188; H -0.422 2.651 2.392; H -2.516 2.180 1.332; Si 2.569 -0.738 0.512; H 3.405 -0.774 -0.731; H 2.660 -2.116 1.091; H 3.291 0.160 1.466"}}], "notes_on_the_results": {"doubts": ["ωB97M-V's reaction energy is 25 kJ/mol below CCSD(T)'s 382 (both electronic), so the main value is unsure."], "remarks": ["The dimer is bridged by 4 SiH3."]}, "run_times": ["search over shapes, conformers and spins, with the learned potential OrbMol-v2, 2 runs (13 to 26 atoms): 32 to 96 s each on 4 vCPUs (AMD EPYC, Intel Xeon).", "PBE0-D3(BJ) relaxations and vibrations, in the DFT code (26 atoms): 799 s on 16 vCPUs (AMD EPYC).", "single points in four functionals, with PBE0's charges and bond orders, in the DFT code (26 atoms): 524 s on 16 vCPUs (AMD EPYC).", "PBE0-D3(BJ) relaxations and vibrations, in the DFT code (13 atoms): 235 s on 4 vCPUs (AMD EPYC).", "single points in four functionals, with PBE0's charges and bond orders, in the DFT code (13 atoms): 283 s on 4 vCPUs (AMD EPYC).", "CCSD(T) in a triple-zeta basis, and MP2 in a quadruple-zeta one, in the DFT code (26 atoms): 42 s on one H200.", "CCSD(T) in a triple-zeta basis, and MP2 in a quadruple-zeta one, in the DFT code (13 atoms): 58 s on 16 vCPUs (AMD EPYC)."]}